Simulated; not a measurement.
{"step": "Ti(CH3CH(CH3)O)4* → Ti(CH3CH(CH3)O)3* + CH3CH(CH3)O*", "covered_by": "Cl*, 14 in the cell, or 7.7 a nm²", "face": "C54-TiSi₂(111)", "about": "Part of a network of reactions for the thermal atomic layer deposition of TiSi2 on itself. The slab was cut from the crystal at rev-vdW-DF2's lattice (a = 4.805, b = 8.267, c = 8.541 Å), and is 6.9 Å thick, with its lowest 42% of atoms held and Si outermost. In rev-vdW-DF2 it had the lowest surface energy of 26 endings of 9 low-index faces that aren't polar, each in its smallest cell, at chemical potentials midway between those of the film's equilibria with its two neighbouring solids. In rev-vdW-DF2's tests of this slab with Cl, CO and an adatom, a finer k-mesh than the energies' moved an energy of adsorption by up to 0.01 eV (1.1%), a wider cell (where the site was the same) by 0.006 eV (0.5%), and more held layers by 0.04 eV (3.5%), where the percentages are of those energies' mean size. The film is taken to be this form of the crystal, though it may grow in another, or be amorphous.", "method": "Plane-wave PAW DFT in our DFT code. rev-vdW-DF2 made the structures and vibrations, from starts that learned potentials proposed, and r²SCAN+rVV10, optB88-vdW and RPBE are single points on those structures. optB88-vdW is close kin to rev-vdW-DF2, so their agreement shows little. RPBE has no dispersion, so it binds large fragments too weakly, to the slab and to each other. A star marks what is adsorbed. Energies are electronic, with no zero-point energy unless they say so. PET-MAD ran with D3 dispersion. The slab is Ti32Si64, with its lowest 40 atoms held, in a cell of 1.82 nm² by 27.5 Å, with a dipole correction. Its k-mesh is 2×2 shifted for structures and 2×2 shifted for energies, which are extrapolated from a Gaussian smearing of 0.2 eV. Each energy had a search for lower electronic states. rev-vdW-DF2's also tested for a magnet, and the other methods have spin only where it found one. In a bond or a structure the slab's atoms are marked (s) and the layer's (l), and z is from the slab's highest atom under the layer alone. Atoms count as bonded within 1.22 times the sum of their covalent radii plus 0.1 Å, and hollows of different stacking aren't told apart. Wavenumbers are with the slab held still, so by the reduced mass the stretch of a bond to one of its atoms is too low, by up to about half where that atom is much the lighter. The layer is held still too, so the stretch of a heavy atom's bond to one of its light atoms can be several times too low. The layer's copies are spectators, and whatever the equation names is added to them. Every structure has that same count, which stay whole on the slab but are arranged anew, and its energy is taken against the layer alone, as its own search arranged it, which needn't be the lowest way. What is added can squeeze the spectators into the rest of a small cell, which can cost more than on a wide face at this coverage. Only a metal atom that is added, bare or in a complex, may bond to spectators, and not if one of its ligands is their like. Any other bond to one counts as another species, and so as another step. Whether such a layer would form, or last at a process's temperature, isn't tested here. Each reactant and product is at its lowest found, in a cell of its own with the whole layer. But Ti(CH3CH(CH3)O)4* was sought by landing the free molecule, so a lower form may lie behind a barrier. A path may pass through such a form, and the values still count from the given one.", "the_layer_alone_in_rev-vdW-DF2": {"copies_by_their_bonds": {"Cl to 1 Si and 1 Ti": 7, "Cl to 1 Si": 5, "Cl to 2 Ti": 1, "Cl to 1 Si and 2 Ti": 1}, "it_rebuilds_the_face": "It moves atoms of the slab by up to about 1.2 Å."}, "search": "The learned potential PET-MAD began 18 scans and 40 guesses with the bonds half made, tried tops in 64 further arrangements of the spectators, and refined the lowest. DFT tried 2 of its lowest paths, and a lower one may exist. Moves between sites, of the spectators too, are taken to be faster than the step.", "known_errors": ["Against 15 barriers of small molecules on Ru, Rh, Ir and NiAl, derived from measurements (three are those of functionals that match molecular beams, one of them RPBE), the mean absolute error was 0.41 eV (46% of the mean size) in rev-vdW-DF2, 0.50 (55%) in r²SCAN+rVV10, 0.35 (39%) in optB88-vdW and 0.16 (18%) in RPBE. On average rev-vdW-DF2 put the 7 from the gas 0.56 eV (77%) too low, the 5 splittings on the surface 0.29 eV (31%) too low and the 3 recombinations 0.28 eV (22%) too high. In rev-vdW-DF2, 29 differences between them of over 0.2 eV (0.87 on average) were 58% off, and 86% had the right sign. So rev-vdW-DF2 missed our pass mark (0.2 eV and 25%, with differences under 50% off and 85% right in sign). RPBE met it. Trends between faces are barely tested. No measured case had a halogen, a precursor or a large ligand, or was on Mo or a silicide.", "In all 26 whole reactions that were checked against tabulated enthalpies (of metal halides, carbonyls and RuO₄), all four methods put the way from the gaseous precursor to the film too far uphill, by a mean 1.6 to 1.9 eV a molecule (47% to 57% of the mean size). Their spread doesn't show this error, and how it's shared among the steps is unknown.", "That check is of clean faces. Among spectators only two values were checked, water's binding among O on Ru and CO's barrier to burning among O on Rh (with 0.44 of a layer, against the measured 0.5), and the mean absolute error was 0.18 eV (20% of the mean size) in rev-vdW-DF2, 0.33 (37%) in r²SCAN+rVV10, 0.18 (21%) in optB88-vdW and 0.27 (30%) in RPBE. These are too few for a pass.", "A lower arrangement may exist. A fragment that is no step's reactant has seldom had such a start.", "Of 161 random states and tops on covered faces, a search twice as long from another seed found one lower by over 0.1 eV for 29 (18%), by 1.12 eV at most, and only a higher one for 25. It found one for 1 of the 2 that had none.", "In 14 random cases with no spin in the narrower cells, VASP's r²SCAN+rVV10 gave the saddles' heights over their two ends within 0.008 eV of this program's on average (1.0% of their mean size), and 0.04 eV at worst."], "outcome": "The top is a saddle that was converged on DFT's forces, with a negative curvature along its mode. DFT relaxations from its two sides gave the structures before and after it. Those could stop at 0.05 eV/Å, so either may be a shelf and no true minimum.", "top_above_the_reactants_eV": {"covered": {"rev-vdW-DF2": 0.83, "r²SCAN+rVV10": 0.86, "optB88-vdW": 0.82, "RPBE": 3.44, "range": "2.62 eV, 176% of their mean size (0.04 eV without RPBE)"}, "clean": {"rev-vdW-DF2": 1.4, "r²SCAN+rVV10": 1.46, "optB88-vdW": 1.44, "RPBE": 1.27}}, "top_above_the_free_molecule_eV": {"covered": {"rev-vdW-DF2": 0.06, "r²SCAN+rVV10": 0.06, "optB88-vdW": -0.26, "RPBE": 3.79, "range": "4.05 eV, 388% of their mean size (0.32 eV without RPBE)", "signs": "differ"}, "clean": {"rev-vdW-DF2": -0.52, "r²SCAN+rVV10": -0.62, "optB88-vdW": -0.73, "RPBE": 1.58}}, "rise_of_the_top_from_the_clean_face_eV": {"rev-vdW-DF2": 0.58, "r²SCAN+rVV10": 0.69, "optB88-vdW": 0.47, "RPBE": 2.22, "range": "1.75 eV, 177% of their mean size (0.22 eV without RPBE)", "signs": "agree"}, "rates": {"about": "By transition-state theory, at kT/h over the highest in free energy of the top and the two sides, with no tunnelling, diffusion or count of equivalent paths. Where two fragments meet, a constant is per site, and is to be multiplied by both coverages. The adsorbate's atoms vibrate harmonically on a rigid slab, with imaginary modes and those under 50 cm⁻¹ raised to that, which understates the entropy of what is loosely bound. They leave out the layer's own vibrations and the entropy of its arrangements. The products apart have no energy here, so no rise to them is counted.", "°C": [200, 300, 400], "forward": {"rev-vdW-DF2_zero_point_change_to_the_top_eV": 0.09, "rev-vdW-DF2_prefactor_over_the_top_at_300_°C_per_s": "6.5e+07", "log10_rate_constant_per_s": {"rev-vdW-DF2": [-1.9, -0.3, 0.8], "r²SCAN+rVV10": [-2.2, -0.5, 0.6], "optB88-vdW": [-1.8, -0.2, 0.9], "RPBE": [-29.7, -23.3, -18.7], "range": [27.9, 23.1, 19.6], "range_without_RPBE": [0.4, 0.3, 0.3]}}, "from_the_gas": {"about": "Of an ideal gas that is trapped at every collision, and then either leaves or takes this step, on 15 sites a nm². It assumes a free way to where the path begins, which may be a ready hole in the layer, so the real chance may be orders of magnitude lower.", "collisions_per_site_and_s_at_10_Pa": [4800.0, 4400.0, 4000.0], "log10_chance_per_collision_if_the_way_in_is_free": {"rev-vdW-DF2": [-12.9, -12.5, -12.2], "r²SCAN+rVV10": [-13.0, -12.6, -12.3], "optB88-vdW": [-9.5, -9.7, -9.9], "RPBE": [-52.7, -45.4, -40.2], "range": [43.2, 35.7, 30.3], "range_without_RPBE": [3.5, 2.9, 2.4]}}}, "in_rev-vdW-DF2": {"apart": {"Ti(CH3CH(CH3)O)4*": "it lies clear of the slab"}, "along_the_path": {"before": {"eV_against_the_top_on_the_structures_mesh": -0.1, "parting_Ti1–O12_Å": 2.14, "bonded": "Ti to 1 Si; O to 1 Si (×2)"}, "top": {"eV_against_the_top_on_the_structures_mesh": 0.0, "parting_Ti1–O12_Å": 2.58, "bonded": "Ti to 2 Si and 1 Ti; O to 1 Si (×2)"}, "after": {"eV_against_the_top_on_the_structures_mesh": -0.1, "parting_Ti1–O12_Å": 3.15, "bonded": "Ti to 2 Si and 1 Ti; O to 1 Si (×2); Ti to a spectator's Cl"}}, "at_the_top": {"bonds_to_the_slab_Å": {"Ti1–Si(s)": [2.94, 3.0], "Ti1–Ti(s)": [3.34], "O12–Si(s)": [1.69], "O23–Si(s)": [1.77]}, "own_bonds_Å": {"C2–C6": 1.51, "C6–C8": 1.51, "C6–O12": 1.49, "C13–C17": 1.52, "C17–C19": 1.52, "Ti1–O23": 2.12, "C17–O23": 1.49, "C24–C28": 1.52, "C28–C30": 1.52, "Ti1–O34": 1.78, "C28–O34": 1.45, "C35–C39": 1.52, "C39–C41": 1.52, "Ti1–O45": 1.78, "C39–O45": 1.43}, "bader_charge_e": -0.51, "bader_charges_e": {"Ti1": 1.93, "C2": 0.04, "C6": 0.41, "C8": 0.03, "O12": -1.34, "C13": 0.03, "C17": 0.4, "C19": 0.02, "O23": -1.32, "C24": 0.03, "C28": 0.47, "C30": 0.03, "O34": -1.04, "C35": 0.03, "C39": 0.5, "C41": 0.03, "O45": -1.03}, "work_function_eV": {"the_layer_alone": 5.36, "with_it": 4.2}, "wavenumbers_cm-1": "58i 55 58 71 79 92 94 98 103 107 112 125 128 130 137 154 159 183 190 198 207 211 219 228 241 247 254 282 291 303 320 332 343 351 357 398 409 414 421 428 430 444 466 570 573 595 609 755 787 851 854 880 890 903 904 906 910 913 914 917 918 941 966 1064 1066 1080 1094 1116 1117 1130 1134 1147 1152 1155 1156 1293 1301 1304 1306 1312 1324 1325 1332 1346 1346 1348 1349 1361 1363 1365 1366 1411 1421 1422 1423 1426 1427 1431 1432 1436 1441 1442 1444 1445 1456 1460 1463 2874 2932 2944 2946 2952 2953 2955 2956 2960 2963 2970 2974 3010 3012 3017 3018 3019 3025 3028 3030 3034 3035 3043 3047 3048 3051 3053 3092", "to_the_nearest_spectators_Å": ["H29–Cl(l) 2.64", "H40–Cl(l) 2.64", "H15–Cl(l) 2.67"], "structure_Å": "Ti1 0.00 0.00 1.97; C2 3.75 1.08 3.30; H3 3.39 2.06 3.00; H4 3.05 0.65 4.04; H5 4.73 1.20 3.78; C6 3.88 0.15 2.11; H7 4.47 0.66 1.32; C8 4.59 -1.13 2.47; H9 4.68 -1.81 1.62; H10 5.61 -0.87 2.80; H11 4.09 -1.67 3.29; O12 2.54 -0.08 1.51; C13 -2.78 -2.92 2.69; H14 -3.47 -3.28 3.47; H15 -3.03 -3.45 1.76; H16 -1.75 -3.17 2.99; C17 -2.94 -1.42 2.53; H18 -3.89 -1.20 2.02; C19 -2.90 -0.68 3.85; H20 -3.09 0.39 3.73; H21 -3.69 -1.09 4.50; H22 -1.94 -0.83 4.36; O23 -1.89 -0.89 1.61; C24 -0.75 2.49 4.80; H25 -1.67 1.95 4.54; H26 -0.21 1.92 5.57; H27 -1.03 3.46 5.23; C28 0.12 2.73 3.58; H29 -0.42 3.37 2.87; C30 1.43 3.41 3.95; H31 2.00 2.82 4.68; H32 1.18 4.38 4.41; H33 2.04 3.62 3.07; O34 0.36 1.49 2.87; C35 0.89 -0.73 5.43; H36 1.48 -1.07 6.30; H37 -0.16 -0.61 5.75; H38 1.27 0.24 5.10; C39 0.99 -1.76 4.32; H40 2.06 -1.89 4.05; C41 0.41 -3.11 4.72; H42 -0.63 -3.00 5.06; H43 0.44 -3.82 3.89; H44 1.00 -3.53 5.55; O45 0.35 -1.31 3.12; Ti(s) -0.01 0.19 -1.37; Si(s) -2.11 -0.54 -0.11; Si(s) 2.11 0.34 -0.06; Cl(l) -1.27 4.90 0.89; Cl(l) 2.33 -3.41 1.90; Cl(l) -0.86 -3.70 0.22"}}, "notes": ["Ti(CH3CH(CH3)O)4* is bound differently on the clean face (Ti to 2 Si and 1 Ti; O to 1 Si (×2)), so the two faces' values are of unlike states.", "The two faces' tops are bound in unlike ways, so their difference includes a change of path.", "In RPBE the reactant lies above the free molecule at this structure, so barriers and rates from that state mean little there."], "doubts": ["The barrier to getting through the layer from the gas has no estimate here, and may be what limits this step.", "Some of these results are doubtful; see the notes after them."], "notes_on_the_results": {"doubts": ["Ti(CH3CH(CH3)O)4*, with the layer, moves an atom of the slab by about 1.23 Å, so it doesn't simply lie on the face as that was cut.", "In rev-vdW-DF2 2 of 6 starts of Ti(CH3CH(CH3)O)4* didn't stay as they were. The lowest of those moved an atom of the surface by 1.9 Å, 0.24 eV below the given state, which may be short-lived.", "The top, with the layer, moves an atom of the slab by about 1.67 Å, so it doesn't simply lie on the face as that was cut."]}, "run_times": ["a search for a fragment's layers with the learned potential PET-MAD (128 atoms): 3,250 s on 16 vCPUs (AMD EPYC).", "anneals by molecular dynamics, and relaxations with a learned potential, and not DFT (110 atoms): 47 s on one shared H100.", "relaxations with a learned potential, and not DFT (110 atoms): 2 s on one shared H100.", "rev-vdW-DF2 relaxation of a slab in our DFT code, 5 runs (110 atoms): 120 to 334 s each on 16 vCPUs (AMD EPYC, Intel Xeon).", "rev-vdW-DF2 single point on a slab in our DFT code, with a search for lower electronic states, 4 runs (110 to 155 atoms): 32 to 456 s each on 16 vCPUs (AMD EPYC, Intel Xeon).", "a search for a fragment's poses with the learned potential PET-MAD (141 atoms): 2,427 s on 16 vCPUs (Intel Xeon).", "a search for a step's saddles with the learned potential PET-MAD, 2 runs (141 to 155 atoms): 2,158 to 4,143 s each on 16 vCPUs (Intel Xeon).", "a search for a fragment's poses among spectators with the learned potential PET-MAD (155 atoms): 3,846 s on 16 vCPUs (AMD EPYC).", "rev-vdW-DF2 search for a saddle and its ends in our DFT code, with the learned potential PET-MAD choosing the steps (155 atoms): 3,378 s on 16 vCPUs (AMD EPYC).", "r²SCAN+rVV10 single point on a slab in our DFT code, with a search for lower electronic states, 2 runs (110 to 155 atoms): 285 to 312 s each on 16 vCPUs (Intel Xeon).", "optB88-vdW single point on a slab in our DFT code, with a search for lower electronic states, 2 runs (110 to 155 atoms): 54 to 77 s each on 16 vCPUs (Intel Xeon).", "RPBE single point on a slab in our DFT code, with a search for lower electronic states, 2 runs (110 to 155 atoms): 45 to 57 s each on 16 vCPUs (Intel Xeon).", "rev-vdW-DF2 force constants of an adsorbate by finite differences in our DFT code, 8 runs (155 atoms): 772 to 1,445 s each on 16 vCPUs (AMD EPYC, Intel Xeon)."]}